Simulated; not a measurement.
{"formula": "LaAsTe", "space_group": "Pnma", "property": "refractive index and optical absorption", "method": {"name": "r²SCAN+rVV10 by independent particles, moved to HSE06's gap, without excitons, local fields, phonons or spin–orbit coupling", "program": "dft", "known_error": "In our tests on 54 crystals with direct gaps over 1.2 eV, it missed the refractive index measured below the gap by 3% on average, while Abbe numbers were about a quarter too high, and absorption near the edge was often only half the measured."}, "notes": ["If p, d or f levels of Te form a band edge, spin–orbit coupling mixes them, which can brighten a weak or forbidden transition, though not one that parity forbids, and can shrink the spread between polarisations. r²SCAN+rVV10 misplaces the f levels of La, so the transitions from or to them are unreliable.", "Coordinates of k are in the reciprocal axes of the conventional cell."], "caution": "The crystal's structure or ground state is in some doubt; see the notes after the results.", "structure": {"cell": {"a": 7.902, "b": 4.179, "c": 10.343}, "sites": [["La", "4c", 0.2233, 0.25, 0.1559], ["As", "4c", 0.0879, 0.25, 0.4615], ["Te", "4c", 0.0919, 0.25, 0.8491]], "relaxed_in": "r²SCAN+rVV10", "starting_structure": "a measured one from the Crystallography Open Database"}, "values": {"refractive_index_at_long_wavelengths": 3.97, "electronic_permittivity": 15.8, "refractive_index_at_589_nm": 4.05, "refractive_index_at_589_nm_by_polarisation": {"along a": 4.18, "along b": 4.33, "along c": 3.73}, "birefringence_at_long_wavelengths": 0.483, "birefringence_at_589_nm": 0.606, "abbe_number": null, "onset_of_direct_absorption_at_1_per_μm_eV": 0.5, "onset_above_band_gap_eV": 0.07, "onset_of_direct_absorption_at_10_per_μm_eV": 1.62, "direct_absorption_at_589_nm_per_μm": 25, "efficiency_of_an_ideal_solar_cell_0.5_μm_thick_by_direct_absorption_percent": 11.2}, "ground_state": {"method": "r²SCAN+rVV10", "program": "dft", "energy_above_hull_meV_per_atom": 0, "magnetic_order": "none"}, "notes_on_the_results": {"notes": ["Every transition is moved up by 0.21 eV, which makes the least direct gap 0.48 eV, as in HSE06. The band gap in HSE06 is 0.44 eV, and without phonons nothing is absorbed between the two.", "The transition across r²SCAN+rVV10's least direct gap, at the zone-boundary point k = (0.5, 0, 0.5), is weak: its Kane energy 2|p|²/m is 0.76 eV, as a mean over polarisations (1.3 along a, 0.00 along b and 1.0 along c). Several states lie at each end, and the Kane energy is summed over those at one end. The first transition at that point whose mean Kane energy is 1 eV or more lies 1.02 eV higher.", "Some polarisation reaches 1 per μm at 0.49 eV, and at 0.76 eV all of them do, a spread of 0.27 eV. By axis, it is first reached at 0.49 eV along a, 0.76 eV along b and 0.49 eV along c.", "Up to 7 eV, the mean ε₂, smoothed, has peaks of 5.0 at 1.0 eV and 17 at 3.5 eV.", "Light of 589 nm lies above the direct gap, so the index there is the real part of a complex one, which we haven't tested and which can change fast with the wavelength. The mean index doesn't rise from 656 nm to 486, where it is 4.18 and 4.10, so it has no Abbe number.", "Sunlight (AM1.5G) offers 66.8 mA/cm² above the band gap of 0.44 eV, of which a film 500 nm thick on a mirror, with no reflection at its front, absorbs 65.4. With only the radiative loss of a perfect absorber with that gap, a film's efficiency would be 11.2%.", "The onsets share the error of HSE06's gap. In our tests on 27 semiconductors to which it gave under 1 eV, HSE06 missed the measured gap by 0.2 eV on average.", "The remaining notes are on the crystal's structure and ground state.", "In r²SCAN+rVV10, a gap as narrow as this crystal's is often half the real one, or less."]}, "run_times": {"this_property": ["HSE06 single point with band energies, 2 runs (12 atoms, 48 k-points): 38 s (bands at 1 k-point) and 57 s (bands at 4 k-points) on 16 vCPUs (AMD EPYC).", "r²SCAN+rVV10 single point with independent-particle optics, 2 runs (12 atoms, 108 k-points): 37 s (1 k-point for the optics, 64 empty bands) and 22 min (109 empty bands) on 4 vCPUs (AMD EPYC).", "Together these used 1.9 vCPU-hours."]}}